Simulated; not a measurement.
{"reaction": "ScCl3 → ScCl2 + Cl", "what": "Loss of Cl from scandium trichloride as a radical, in the gas", "about": "Each species is calculated as one uncharged molecule in vacuum, in its lowest form found, whatever its form in a real solid, liquid or vapour. Molecules are chosen to fill series, and some have never been made.", "series": ["Loss of Cl from MCl3 as a radical, in the gas", "Loss of X from ScCl2X as a radical, in the gas", "Loss of X from ScX3 as a radical, in the gas", "Loss of Cl from ScClₙ as a radical, in the gas"], "method": {"program": "The DFT code, in Gaussian basis sets, with all electrons and scalar relativity (X2C).", "structures": "Shapes, conformers and spins were searched with the learned potential OrbMol-v2. The lowest few of each spin were then relaxed in PBE0-D3(BJ), which also gave the harmonic vibrations. That used x2c-TZVPPall on C and H, and the energies' basis on other atoms.", "energies": "Single points on those structures, each with a search for lower electronic states, in x2c-TZVPPall (quadruple zeta from K on) with added diffuse functions, and with no counterpoise correction. Open shells are unrestricted, and so is a singlet where that lowers it. Each species has the spin that is lowest in ωB97M-V, which is the main method. ωB97M(2) is a double hybrid. Its second-order term can fail badly for a partly filled d shell, above all in the first row.", "CCSD(T)": "On restricted Hartree–Fock orbitals, in x2c-TZVPPall, plus MP2's change on going to x2c-QZVPPall with added diffuse functions. Hf to Hg instead have cc-pwCVTZ-PP and cc-pwCVQZ-PP, with core potentials. The valence is correlated, with any shells just under it, and the rest is frozen. It isn't extrapolated to a complete basis.", "thermal_terms": "An ideal gas at 1 bar, of rigid rotors with PBE0-D3(BJ)'s unscaled harmonic vibrations. The entropy of modes under about 100 cm⁻¹ is damped by Grimme's formula. Only one conformer counts, so entropies and free energies of floppy molecules are rough. All the methods share these terms, and the spin–orbit shift.", "charges_and_bond_orders": "Intrinsic charges and spin populations come from the DFT code's own form of intrinsic atomic orbitals, and bond orders are Wiberg–Mayer indices in similar orbitals.", "spin_orbit_coupling": "Only degenerate radicals' first-order lowering is counted, from their PBE0 orbitals, or for a free atom from the DFT code's built-in PBE atom."}, "check_against_measurements": "This reaction counts as unchecked, as the check had too few cases like it. On 30 measured transition metals' bond enthalpies (nearly all to F, Cl or methyl, and none of them to Zr or Hf), ωB97M-V is off by a mean of 18 kJ/mol (4.8%), and passes the marks that were set beforehand.", "check_of_the_search": "Of 139 random reactions that were searched again, with 2.5 times the effort and other random starts, 0 of 263 species and 2 of 32 saddles came out over 4 kJ/mol lower. The largest fall in a barrier was 41 kJ/mol (13%). The reaction enthalpies moved by a mean of 0.1 kJ/mol (0.04%). That leaves out 1 whose repeat hadn't ended.", "products_less_reactants": {"enthalpy_at_298_K_kJ_per_mol": {"ωB97M-V": 490.5, "PBE0-D3(BJ)": 492.3, "r²SCAN-D4": 503.3, "ωB97M(2)": 494.6, "CCSD(T)": 499.2}, "agreement": "The 5 values agree on its sign. They span 13 kJ/mol, or 3% of ωB97M-V's.", "its_parts_kJ_per_mol": {"ωB97M-V electronic energy": 496.5, "spin–orbit shift": -3.7, "PBE0-D3(BJ) zero-point energy": -4.1, "heating to 298 K": 1.8}, "PBE0-D3(BJ)_entropy_at_298_K_J_per_mol_K": 135, "ωB97M-V_Gibbs_energy_at_1_bar_kJ_per_mol": {"298 K": 450, "500 K": 422, "700 K": 393}, "D3(BJ)_dispersion's_part_of_PBE0's_value_kJ_per_mol": 5.5}, "the_broken_bond_in_PBE0-D3(BJ)": {"ligand": "Cl", "distances_Å": {"Sc–Cl": 2.269}, "bond_order": 0.94, "relaxed_force_constant_N_per_m": 221, "ligand's_intrinsic_charge_e": -0.44, "ligand's_Bader_charge_e": -0.67, "electronic_energy_to_part_the_unrelaxed_fragments_kJ_per_mol": 501, "their_relaxation_afterwards_kJ_per_mol": {"the rest": -3, "the ligand": 0}}, "ceilings_on_the_rate": {"method": "A rough ceiling, as no path was searched: the equilibrium constant, times the rate at which the two products would rejoin if every collision of hard spheres 5 Å across did so, and at most kT/h. A barrier to rejoining, a change of spin or the need to line up makes the real rate lower, perhaps by powers of ten. It's the forward rate alone, in the high-pressure limit, so a small molecule at a reactor's pressure can be far slower, and a surface far faster. The rates aren't checked against measurements, and an error of 10 kJ/mol changes one 8-fold at 300 °C. The methods share their entropies, whose error can be tenfold too, and isn't in the spread.", "200 °C": {"log10_of_the_rate_per_s": {"ωB97M-V": -37.1, "PBE0-D3(BJ)": -37.3, "r²SCAN-D4": -38.5, "ωB97M(2)": -37.6, "CCSD(T)": -38.1}, "spread_across_methods_in_powers_of_ten": 1.4, "in_ωB97M-V": {"set_by": "the products' parting", "ΔH_kJ_per_mol": 490, "log10_of_the_prefactor_of_exp(−ΔH/RT)_per_s": 17.0}}, "300 °C": {"log10_of_the_rate_per_s": {"ωB97M-V": -27.7, "PBE0-D3(BJ)": -27.8, "r²SCAN-D4": -28.8, "ωB97M(2)": -28.0, "CCSD(T)": -28.5}, "spread_across_methods_in_powers_of_ten": 1.2, "in_ωB97M-V": {"set_by": "the products' parting", "ΔH_kJ_per_mol": 490, "log10_of_the_prefactor_of_exp(−ΔH/RT)_per_s": 17.0}}, "400 °C": {"log10_of_the_rate_per_s": {"ωB97M-V": -21.0, "PBE0-D3(BJ)": -21.2, "r²SCAN-D4": -22.0, "ωB97M(2)": -21.3, "CCSD(T)": -21.7}, "spread_across_methods_in_powers_of_ten": 1.0, "in_ωB97M-V": {"set_by": "the products' parting", "ΔH_kJ_per_mol": 490, "log10_of_the_prefactor_of_exp(−ΔH/RT)_per_s": 17.0}}}, "species": [{"species": "ScCl3", "name": "scandium trichloride", "formula": "Cl3Sc", "spin": "singlet", "starts_relaxed": {"by the learned potential": 16, "by DFT, until clearly higher": 3}, "in_PBE0-D3(BJ)": {"bonds_to_the_centre": [{"ligand": "Cl", "count": 3, "distances_Å": {"Sc–Cl": 2.269}, "bond_order": 0.94, "relaxed_force_constant_N_per_m": 221, "ligand's_intrinsic_charge_e": -0.44}], "angles_degrees": {"Cl–Sc–Cl": [120]}, "centre's_charge_e": {"intrinsic": 1.32, "Bader": 2.01}, "dipole_moment_D": 0.01, "highest_filled_level_eV": -9.26, "orbital_gap_eV": 6.06, "zero_point_energy_kJ_per_mol": 9.4, "entropy_at_298_K_J_per_mol_K": 330, "strongest_harmonic_infrared_bands_[cm⁻¹,km/mol]": [[481, 384]], "atoms_Å": "Sc 0.000 0.000 0.000; Cl -1.474 -0.930 -1.454; Cl -0.661 0.530 2.105; Cl 2.135 0.407 -0.653"}}, {"species": "ScCl2", "name": "scandium dichloride", "formula": "Cl2Sc", "spin": "doublet", "⟨S²⟩_in_ωB97M-V": 0.751, "starts_relaxed": {"by the learned potential": 8, "by DFT, until clearly higher": 3}, "in_PBE0-D3(BJ)": {"bonds_to_the_centre": [{"ligand": "Cl", "count": 2, "distances_Å": {"Sc–Cl": 2.284}, "bond_order": 0.89, "relaxed_force_constant_N_per_m": 189, "ligand's_intrinsic_charge_e": -0.49}], "angles_degrees": {"Cl–Sc–Cl": [135]}, "centre's_charge_e": {"intrinsic": 0.98, "Bader": 1.46}, "centre's_intrinsic_spin_population": 1.03, "dipole_moment_D": 3.52, "highest_filled_level_eV": -5.46, "orbital_gap_eV": 2.85, "zero_point_energy_kJ_per_mol": 5.2, "entropy_at_298_K_J_per_mol_K": 300, "strongest_harmonic_infrared_bands_[cm⁻¹,km/mol]": [[350, 75], [462, 177]], "atoms_Å": "Sc 0.000 0.000 0.000; Cl 2.242 -0.283 -0.335; Cl -1.872 -0.150 -1.300"}}, {"species": "Cl", "name": "chlorine atom", "formula": "Cl", "smiles": "[Cl]", "spin": "doublet", "⟨S²⟩_in_ωB97M-V": 0.752}], "run_times": ["search over shapes, conformers and spins, with the learned potential OrbMol-v2, 2 runs (3 to 4 atoms): 13 s each on 4 vCPUs (AMD EPYC).", "PBE0-D3(BJ) relaxations and vibrations, in the DFT code, 3 runs (1 to 4 atoms): 5 to 293 s each on 4 vCPUs (AMD EPYC, Intel Xeon).", "single points in four functionals, with PBE0's charges and bond orders, in the DFT code, 3 runs (1 to 4 atoms): 7 to 111 s each on 4 vCPUs (AMD EPYC, Intel Xeon).", "CCSD(T) in a triple-zeta basis, and MP2 in a quadruple-zeta one, in the DFT code (4 atoms): 23 s on 8 vCPUs (AMD EPYC).", "CCSD(T) in a triple-zeta basis, and MP2 in a quadruple-zeta one, in the DFT code, 2 runs (1 to 3 atoms): 4 to 61 s each on 4 vCPUs (AMD EPYC).", "PBE0-D3(BJ) single points of the two unrelaxed fragments, in the DFT code (3 atoms): 12 s on 4 vCPUs (AMD EPYC)."]}